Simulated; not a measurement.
{"film": "amorphous Ga–Zn oxide (Ga:Zn = 1:5)", "defect": "an oxygen vacancy", "method": "Plane-wave PAW DFT in VASP 6.6.1, with the potentials In_d, Ga_d_GW, Zn, O and H, at 450 eV, in a periodic amorphous cell of about 72 metal atoms, made self-consistent at the one k-point (¼, ¼, ¼). Each run begins with a rough one in PBEsol, which in a charged cell gives a BRMIX warning, as it starts from neutral atoms. Every run is a single point at a structure that r²SCAN relaxed in our DFT code, in a cell that a learned potential had quenched. A defect's structure is a minimum from a search about one site. It needn't be the lowest there, nor its charge the stable one. The cell has one defect for about 100 O, and a uniform background cancels any charge. Its O are matched to the perfect film's by the least movement, which also names any vacant site, and a distance from the defect is from the nearest of that site and its H. r²SCAN and LAK are meta-GGAs, and HSE06 is a screened hybrid. A shift is a core electron's binding energy, as XPS sees it, less its element's mean in the perfect cell. An initial-state shift has no hole, and is that of the depth of r²SCAN's 1s level, for the metals too. A shift with the hole comes from the cost in total energy of taking an electron from one atom's O 1s, In 3d, Ga 2p or Zn 2p shell and out of the cell, while the valence electrons relax, without spin, and the atoms and the other core electrons are held. That cost less the 1s level's depth is set against its mean over eight O, or two atoms of that metal, drawn at random from the perfect cell, and the difference is added to the initial-state shift. A defect's cell is aligned with the perfect one on the levels of the half of the atoms that lie furthest from the defect. The atoms described are any hydroxyl's O, the nearest metal to any H on metal and, where electrons are trapped, the nearby metal or pair of metals whose spheres gain most s electrons in r²SCAN. Beside an H, those must also match the metals that hold the electrons in our DFT code. If that leaves no O or no metal, the most changed one is added, which is that within 4 Å whose 1s level the defect moves most, up or down. In, Ga and Zn count as bonded to O within 2.65, 2.35 and 2.5 Å, and to H within 2.45, 2.2 and 2.25, and H to O within 1.3.", "film's_making": "The film is modelled by 7 cubic, periodic and stoichiometric cells of 150 atoms, with no surface and no hydrogen of their own. A learned potential cooled each from a melt, at 30 K/ps from 1,900 to 700 K, at no pressure. Most compositions were cooled more slowly, but those like this one then tend to crystallise. 1 more of this film's cells was dropped for beginning to crystallise. r²SCAN relaxed the cells to zero pressure, though a cube keeps a shear stress of about 1 GPa, and aged them: it put a vacancy (neutral, and +2) or a proton at each O, or a hydride beside each metal atom, relaxed, undid that and relaxed again, and kept any form that was over 0.04 eV lower with no O–O or metal–metal bond. A wider search can still find lower ones. A sputtered or ALD film isn't made so, and its structure may differ.", "known_errors": "An initial-state shift can have the wrong sign beside a defect: in our first 450 or so defects, r²SCAN's hole added 0.4 to 1.0 eV at a hydroxyl, and took 0.3 to 1.0 eV from a metal with trapped electrons, 0.2 ± 0.1 from a hydride's metal and 0.1 ± 0.2 from an O beside a vacancy. Beside a charged defect that was alone, with no free carriers, the shifts would be roughly 0.2 eV higher for each positive charge and lower for each negative one, which can be 100% of them, and that isn't added. The few drawn atoms leave the zero of the shifts with a hole unsure by about 0.04 eV, or 8% of a shift of 0.5 eV. In five defects' cells, a cutoff of 600 eV or four k-points moved r²SCAN's shifts by at most 0.01 eV, or 2% of their mean size. Between gases, such shifts were within about 5% of those of PySCF with all electrons, though each metal had only two or three gases. No larger cell was tried, and no second code has repeated a film.", "lab_check": "Against hydroxyls' measured O 1s shifts in eight crystalline hydroxides and oxyhydroxides, r²SCAN's were 14% (0.16 eV) off on average, mostly too small, which passes our bar of 25%. LAK's and HSE06's were 12% off. In amorphous InGaZnO₄, ZnGa₂O₄ and ZnAl₂O₄, seven separations of O 1s from a metal's line, less the same in that metal's own oxide, were 92% (0.23 eV) off in r²SCAN, which misses that bar, though the sources themselves scatter by 0.1 to 0.3 eV. The shifts of metal–metal bonds in GaSe and InSe had the right sign and were 33% too small, but are too few for a test. No shift at a vacancy or a hydride was checked.", "series": "XPS shifts: oxygen vacancies in amorphous Ga–Zn oxide (Ga:Zn = 1:5)", "cell": {"name": "cell 5, site 117", "atoms_with_no_defect": "Ga12 Zn60 O78", "side_Å": 12.34, "film's_density_g/cm³": 5.27}, "charge": "0", "metals_about_the_vacant_site_in_the_perfect_film": "Zn4", "atoms_within_4_Å_of_the_defect_or_described_below,_by_their_numbers_in_this_cell,_xyz_in_Å": "the vacant site: 0.00 0.00 0.00; Zn 56: -0.57 1.02 -1.11; Zn 19: -0.26 0.51 1.55; Zn 52: -0.21 -1.67 0.05; Zn 44: 1.87 0.05 -0.77; O 72: 1.36 1.44 -2.01; O 137: 2.61 0.89 0.78; O 94: -2.33 0.29 -1.65; O 82: -1.23 -2.41 -1.49; Zn 58: -3.07 0.58 0.35; O 117: -0.14 -0.69 3.10; O 134: 0.91 -2.88 1.18; O 95: -1.73 -2.41 1.33; Zn 60: 1.70 2.60 0.99; O 109: -2.25 1.29 2.05; O 79: 2.65 -1.59 -1.19; O 122: 0.39 2.25 2.41; O 140: -1.05 2.86 -1.38; Zn 53: 1.35 -1.87 2.77; Zn 39: -2.86 -2.39 -0.23; Zn 47: -2.14 -1.30 -2.84", "atoms": [{"line": "O 1s of atom 137", "is": "the most changed O within 4 Å", "neighbours_(and_how_many_O_each_metal_has)": "Ga at 1.84 Å (4 O), Zn at 1.90 Å (3 O), Zn at 1.95 Å (4 O)", "from_the_defect_Å": 2.86, "in_the_perfect_film": "Ga at 1.83 Å (4 O), Zn at 1.91 Å (4 O), Zn at 1.94 Å (4 O)", "moved_from_there_Å": 0.07, "initial-state_shift_in_r²SCAN_eV": -0.1, "of_which_the_change_from_the_perfect_film_eV": 0.15, "shift_with_the_hole_eV": {"r²SCAN": -0.14, "LAK": -0.12, "HSE06": -0.13}}, {"line": "Zn 2p of atom 19", "is": "a metal with a share of the trapped electrons", "neighbours": "O at 1.96, 2.05 and 2.19 Å; nearest metal Zn at 2.64 Å", "from_the_defect_Å": 1.65, "in_the_perfect_film": "O at 1.90, 1.93, 1.99 and 2.12 Å; nearest metal Zn at 2.87 Å", "moved_from_there_Å": 0.25, "s_electrons_gained_in_r²SCAN": 0.05, "initial-state_shift_in_r²SCAN_eV": 1.44, "of_which_the_change_from_the_perfect_film_eV": 1.02, "shift_with_the_hole_eV": {"r²SCAN": 0.74, "LAK": 0.77, "HSE06": 0.78}}], "other_atoms_within_4_Å": {"columns": "the atom (and its neighbours), its distance from the defect in Å, its initial-state shift in r²SCAN, and the change in that from the perfect film, in eV", "rows": ["Zn 56 (3 O, was 4 O) 1.61 1.10 1.06", "Zn 52 (3 O, was 4 O) 1.68 1.10 0.96", "Zn 44 (3 O, was 4 O) 2.02 0.58 0.86", "O 72 (GaZn3) 2.82 0.10 0.07", "O 94 (Zn4) 2.87 0.03 0.00", "O 82 (Zn4) 3.09 0.09 0.06", "Zn 58 (4 O) 3.14 0.63 0.07", "O 117 (Zn4) 3.17 0.50 -0.04", "O 134 (Zn4) 3.24 0.03 0.02", "O 95 (Zn4) 3.25 -0.01 0.09", "Zn 60 (4 O) 3.26 0.31 0.04", "O 109 (GaZn3) 3.30 0.72 -0.10", "O 79 (GaZn2) 3.31 -0.07 0.13", "O 122 (GaZn3) 3.32 0.57 -0.07", "O 140 (Zn4) 3.35 -0.45 0.11", "Zn 53 (3 O) 3.61 0.81 0.01", "Zn 39 (4 O) 3.73 0.06 0.03", "Zn 47 (4 O) 3.79 0.22 0.05"]}, "initial-state_shifts_in_r²SCAN_of_the_cell's_77_O": {"mean_change_from_the_perfect_film_of_the_11_within_4_Å_eV": 0.04, "greatest_eV": {"here": 0.91, "at_the_same_sites_in_the_perfect_film": 0.86}, "number_over_+0.8_eV": {"here": 1, "at_the_same_sites_in_the_perfect_film": 2}}, "mean_seconds_for_one_hole_on_16_vCPUs,_with_the_last_two_starting_from_r²SCAN's_orbitals": {"the start in PBEsol": 250, "r²SCAN": 259, "LAK": 312, "HSE06": 2770}, "run_times": ["r²SCAN ground state, with core levels and field gradients, in VASP, 2 runs (149 to 150 atoms): 395 to 434 s each on 16 vCPUs (AMD EPYC, Intel Xeon).", "single points with a core hole in r²SCAN, then LAK, then HSE06, in VASP, 2 runs (149 atoms): 3,583 to 3,604 s each on 16 vCPUs (AMD EPYC).", "LAK ground state, with core levels and field gradients, in VASP (149 atoms): 382 s on 16 vCPUs (Intel Xeon).", "HSE06 ground state, with core levels and field gradients, in VASP (149 atoms): 3,094 s on 16 vCPUs (AMD EPYC)."]}